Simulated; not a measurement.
{"series": "A free film of a compound in the phase polar orthorhombic (Pca2₁) with (110) faces, 8 layers of cations thick, at its crystal's own lattice, with 3 × (O replaced by 2 F) on each face of the cell", "what_changes": "the compound", "about": "These values are gathered from the members' own records, and the series may have further members that aren't given here. A pair of members is compared in the methods that have both. The methods disagree on it if two put it in opposite orders, each by more than any stated margin, and it's otherwise too close to tell if one is within that margin. Signs are counted likewise. A percentage is null where the mean size is within the margin. Agreement between methods doesn't show that they're right.", "quantities": [{"quantity": "the mean surface energy of its two faces, against free HF and H2O at 0 K, in J/m²", "methods_and_checks": ["Single points, in VASP unless another code is named, on r²SCAN+rVV10 structures that the learned potential PET-MAD searched, at 0 K with static nuclei. One-shot HSE06 is HSE06's energy and levels on r²SCAN+rVV10's orbitals, without self-consistency. It hasn't been checked against measurements. A search with twice the effort, from another seed, found a lower form, by over 0.02 J/m², in 3 of 34 films with an ending or moved ions that keep their phase. The largest gain was 0.09 J/m², or 8% of their mean surface energy. The records give the forms so found, but a film with no such start may have missed as much."], "members": [{"member": "HfO2", "note": "It lies on another cut of the crystal than the one that breaks the fewest bonds, on which it ended higher or left its phase. Its cut leaves part of a rumpled layer on each face, so each of its layers here joins parts of two. Like films may lie on either cut, and a difference between them can be mainly due to that. The bare film that its change counts from lies on another cut of the crystal, so that change includes rearranging the film from one cut to the other. Its cut leaves two unlike faces.", "r²SCAN+rVV10": -0.977, "r²SCAN": -1.158, "PBEsol": -0.948, "LDA": -1.065, "one-shot HSE06": -1.026}, {"member": "ZrO2", "note": "It lies on another cut of the crystal than the one that breaks the fewest bonds, on which it ended higher or left its phase. Its cut leaves part of a rumpled layer on each face, so each of its layers here joins parts of two. Like films may lie on either cut, and a difference between them can be mainly due to that. The bare film that its change counts from lies on another cut of the crystal, so that change includes rearranging the film from one cut to the other. Its cut leaves two unlike faces.", "r²SCAN+rVV10": -1.044, "r²SCAN": -1.21, "PBEsol": -1.009, "LDA": -1.116, "one-shot HSE06": -1.094}, {"member": "Hf0.5Zr0.5O2", "note": "It lies on another cut of the crystal than the one that breaks the fewest bonds, on which it ended higher or left its phase. Its cut leaves part of a rumpled layer on each face, so each of its layers here joins parts of two. Like films may lie on either cut, and a difference between them can be mainly due to that. The bare film that its change counts from lies on another cut of the crystal, so that change includes rearranging the film from one cut to the other. Its cut leaves two unlike faces.", "r²SCAN+rVV10": -1.011, "r²SCAN": -1.184, "PBEsol": -0.977, "LDA": -1.09, "one-shot HSE06": -1.06}], "agreement": {"margin": 0.02, "all methods": {"on_each_member's_sign": {"agree": 3, "disagree": 0}, "on_each_pair's_order": {"agree": 3, "disagree": 0}}, "r²SCAN against r²SCAN+rVV10": {"on_each_member's_sign": {"agree": 3, "disagree": 0}, "on_each_pair's_order": {"agree": 3, "disagree": 0}, "mean_difference": -0.173, "mean_absolute_difference_as_percent_of_the_mean_size": 17.2, "mean_absolute_difference_in_changes_between_members_as_percent_of_their_mean_size": 22.4}, "PBEsol against r²SCAN+rVV10": {"on_each_member's_sign": {"agree": 3, "disagree": 0}, "on_each_pair's_order": {"agree": 3, "disagree": 0}, "mean_difference": 0.0327, "mean_absolute_difference_as_percent_of_the_mean_size": 3.2, "mean_absolute_difference_in_changes_between_members_as_percent_of_their_mean_size": 9.0}, "LDA against r²SCAN+rVV10": {"on_each_member's_sign": {"agree": 3, "disagree": 0}, "on_each_pair's_order": {"agree": 3, "disagree": 0}, "mean_difference": -0.0797, "mean_absolute_difference_as_percent_of_the_mean_size": 7.9, "mean_absolute_difference_in_changes_between_members_as_percent_of_their_mean_size": 23.9}, "one-shot HSE06 against r²SCAN+rVV10": {"on_each_member's_sign": {"agree": 3, "disagree": 0}, "on_each_pair's_order": {"agree": 3, "disagree": 0}, "mean_difference": -0.0493, "mean_absolute_difference_as_percent_of_the_mean_size": 4.9, "mean_absolute_difference_in_changes_between_members_as_percent_of_their_mean_size": 1.5}}}, {"quantity": "the film's energy over the compound's usual crystal, against free HF and H2O at 0 K, in meV per cation", "methods_and_checks": ["Single points, in VASP unless another code is named, on r²SCAN+rVV10 structures that the learned potential PET-MAD searched, at 0 K with static nuclei. One-shot HSE06 is HSE06's energy and levels on r²SCAN+rVV10's orbitals, without self-consistency. It hasn't been checked against measurements. A search with twice the effort, from another seed, found a lower form, by over 0.02 J/m², in 3 of 34 films with an ending or moved ions that keep their phase. The largest gain was 0.09 J/m², or 8% of their mean surface energy. The records give the forms so found, but a film with no such start may have missed as much."], "members": [{"member": "HfO2", "note": "It lies on another cut of the crystal than the one that breaks the fewest bonds, on which it ended higher or left its phase. Its cut leaves part of a rumpled layer on each face, so each of its layers here joins parts of two. Like films may lie on either cut, and a difference between them can be mainly due to that. The bare film that its change counts from lies on another cut of the crystal, so that change includes rearranging the film from one cut to the other. Its cut leaves two unlike faces.", "r²SCAN+rVV10": -233.5, "r²SCAN": -267.9, "PBEsol": -210.0, "LDA": -254.7, "one-shot HSE06": -220.2}, {"member": "ZrO2", "note": "It lies on another cut of the crystal than the one that breaks the fewest bonds, on which it ended higher or left its phase. Its cut leaves part of a rumpled layer on each face, so each of its layers here joins parts of two. Like films may lie on either cut, and a difference between them can be mainly due to that. The bare film that its change counts from lies on another cut of the crystal, so that change includes rearranging the film from one cut to the other. Its cut leaves two unlike faces.", "r²SCAN+rVV10": -268.1, "r²SCAN": -300.8, "PBEsol": -240.3, "LDA": -283.5, "one-shot HSE06": -254.8}, {"member": "Hf0.5Zr0.5O2", "note": "It lies on another cut of the crystal than the one that breaks the fewest bonds, on which it ended higher or left its phase. Its cut leaves part of a rumpled layer on each face, so each of its layers here joins parts of two. Like films may lie on either cut, and a difference between them can be mainly due to that. The bare film that its change counts from lies on another cut of the crystal, so that change includes rearranging the film from one cut to the other. Its cut leaves two unlike faces.", "r²SCAN+rVV10": -251.0, "r²SCAN": -284.7, "PBEsol": -224.9, "LDA": -269.1, "one-shot HSE06": -237.7}], "agreement": {"margin": 3.0, "all methods": {"on_each_member's_sign": {"agree": 3, "disagree": 0}, "on_each_pair's_order": {"agree": 3, "disagree": 0}}, "r²SCAN against r²SCAN+rVV10": {"on_each_member's_sign": {"agree": 3, "disagree": 0}, "on_each_pair's_order": {"agree": 3, "disagree": 0}, "mean_difference": -33.6, "mean_absolute_difference_as_percent_of_the_mean_size": 13.4, "mean_absolute_difference_in_changes_between_members_as_percent_of_their_mean_size": 4.9}, "PBEsol against r²SCAN+rVV10": {"on_each_member's_sign": {"agree": 3, "disagree": 0}, "on_each_pair's_order": {"agree": 3, "disagree": 0}, "mean_difference": 25.8, "mean_absolute_difference_as_percent_of_the_mean_size": 10.3, "mean_absolute_difference_in_changes_between_members_as_percent_of_their_mean_size": 12.4}, "LDA against r²SCAN+rVV10": {"on_each_member's_sign": {"agree": 3, "disagree": 0}, "on_each_pair's_order": {"agree": 3, "disagree": 0}, "mean_difference": -18.2, "mean_absolute_difference_as_percent_of_the_mean_size": 7.3, "mean_absolute_difference_in_changes_between_members_as_percent_of_their_mean_size": 16.8}, "one-shot HSE06 against r²SCAN+rVV10": {"on_each_member's_sign": {"agree": 3, "disagree": 0}, "on_each_pair's_order": {"agree": 3, "disagree": 0}, "mean_difference": 13.3, "mean_absolute_difference_as_percent_of_the_mean_size": 5.3, "mean_absolute_difference_in_changes_between_members_as_percent_of_their_mean_size": 0.0}}}, {"quantity": "the film's gap, in eV", "methods_and_checks": ["Single points, in VASP unless another code is named, on r²SCAN+rVV10 structures that the learned potential PET-MAD searched, at 0 K with static nuclei. One-shot HSE06 is HSE06's energy and levels on r²SCAN+rVV10's orbitals, without self-consistency. The crystals' ionisation energies in HSE06, one-shot or self-consistent, against 9 from photoemission on oxides and GaN: 7% off on average (our mark is 10%), and 3 are too large in size; the changes between them are 71% off (mark 50%), and 24 of 27 go the right way. This missed our marks. A search with twice the effort, from another seed, found a lower form, by over 0.02 J/m², in 3 of 34 films with an ending or moved ions that keep their phase. The largest gain was 0.09 J/m², or 8% of their mean surface energy. The records give the forms so found, but a film with no such start may have missed as much. One-shot gaps are wider than self-consistent ones by 10% in TiO2, 32% in CeO2, and within 5% of them in our other compounds that had both."], "members": [{"member": "HfO2", "note": "It lies on another cut of the crystal than the one that breaks the fewest bonds, on which it ended higher or left its phase. Its cut leaves part of a rumpled layer on each face, so each of its layers here joins parts of two. Like films may lie on either cut, and a difference between them can be mainly due to that. The bare film that its change counts from lies on another cut of the crystal, so that change includes rearranging the film from one cut to the other. Its cut leaves two unlike faces.", "r²SCAN+rVV10": 5.05, "one-shot HSE06": 6.31}, {"member": "ZrO2", "note": "It lies on another cut of the crystal than the one that breaks the fewest bonds, on which it ended higher or left its phase. Its cut leaves part of a rumpled layer on each face, so each of its layers here joins parts of two. Like films may lie on either cut, and a difference between them can be mainly due to that. The bare film that its change counts from lies on another cut of the crystal, so that change includes rearranging the film from one cut to the other. Its cut leaves two unlike faces.", "r²SCAN+rVV10": 4.52, "one-shot HSE06": 5.75}, {"member": "Hf0.5Zr0.5O2", "note": "It lies on another cut of the crystal than the one that breaks the fewest bonds, on which it ended higher or left its phase. Its cut leaves part of a rumpled layer on each face, so each of its layers here joins parts of two. Like films may lie on either cut, and a difference between them can be mainly due to that. The bare film that its change counts from lies on another cut of the crystal, so that change includes rearranging the film from one cut to the other. Its cut leaves two unlike faces.", "r²SCAN+rVV10": 4.69, "one-shot HSE06": 5.94}], "agreement": {"margin": 0.05, "one-shot HSE06 against r²SCAN+rVV10": {"on_each_member's_sign": {"agree": 3, "disagree": 0}, "on_each_pair's_order": {"agree": 3, "disagree": 0}, "mean_difference": 1.25, "mean_absolute_difference_as_percent_of_the_mean_size": 26.2, "mean_absolute_difference_in_changes_between_members_as_percent_of_their_mean_size": 5.7}}}, {"quantity": "the crystal's ionisation energy through the film's faces, as their mean, in eV", "methods_and_checks": ["Single points, in VASP unless another code is named, on r²SCAN+rVV10 structures that the learned potential PET-MAD searched, at 0 K with static nuclei. One-shot HSE06 is HSE06's energy and levels on r²SCAN+rVV10's orbitals, without self-consistency. The crystals' ionisation energies in HSE06, one-shot or self-consistent, against 9 from photoemission on oxides and GaN: 7% off on average (our mark is 10%), and 3 are too large in size; the changes between them are 71% off (mark 50%), and 24 of 27 go the right way. This missed our marks. A search with twice the effort, from another seed, found a lower form, by over 0.02 J/m², in 3 of 34 films with an ending or moved ions that keep their phase. The largest gain was 0.09 J/m², or 8% of their mean surface energy. The records give the forms so found, but a film with no such start may have missed as much. One-shot gaps are wider than self-consistent ones by 10% in TiO2, 32% in CeO2, and within 5% of them in our other compounds that had both."], "members": [{"member": "HfO2", "note": "It lies on another cut of the crystal than the one that breaks the fewest bonds, on which it ended higher or left its phase. Its cut leaves part of a rumpled layer on each face, so each of its layers here joins parts of two. Like films may lie on either cut, and a difference between them can be mainly due to that. The bare film that its change counts from lies on another cut of the crystal, so that change includes rearranging the film from one cut to the other. Its cut leaves two unlike faces.", "r²SCAN+rVV10": 9.35, "one-shot HSE06": 10.1}, {"member": "ZrO2", "note": "It lies on another cut of the crystal than the one that breaks the fewest bonds, on which it ended higher or left its phase. Its cut leaves part of a rumpled layer on each face, so each of its layers here joins parts of two. Like films may lie on either cut, and a difference between them can be mainly due to that. The bare film that its change counts from lies on another cut of the crystal, so that change includes rearranging the film from one cut to the other. Its cut leaves two unlike faces.", "r²SCAN+rVV10": 9.2, "one-shot HSE06": 9.94}, {"member": "Hf0.5Zr0.5O2", "note": "It lies on another cut of the crystal than the one that breaks the fewest bonds, on which it ended higher or left its phase. Its cut leaves part of a rumpled layer on each face, so each of its layers here joins parts of two. Like films may lie on either cut, and a difference between them can be mainly due to that. The bare film that its change counts from lies on another cut of the crystal, so that change includes rearranging the film from one cut to the other. Its cut leaves two unlike faces.", "r²SCAN+rVV10": 9.26, "one-shot HSE06": 10.01}], "agreement": {"margin": 0.05, "one-shot HSE06 against r²SCAN+rVV10": {"on_each_member's_sign": {"agree": 3, "disagree": 0}, "on_each_pair's_order": {"agree": 3, "disagree": 0}, "mean_difference": 0.747, "mean_absolute_difference_as_percent_of_the_mean_size": 8.1, "mean_absolute_difference_in_changes_between_members_as_percent_of_their_mean_size": 6.7}}}, {"quantity": "the energy of the change from the bare film, against free HF and H2O at 0 K, in eV for each (O replaced by 2 F)", "methods_and_checks": ["Single points, in VASP unless another code is named, on r²SCAN+rVV10 structures that the learned potential PET-MAD searched, at 0 K with static nuclei. One-shot HSE06 is HSE06's energy and levels on r²SCAN+rVV10's orbitals, without self-consistency. It hasn't been checked against measurements. A search with twice the effort, from another seed, found a lower form, by over 0.02 J/m², in 3 of 34 films with an ending or moved ions that keep their phase. The largest gain was 0.09 J/m², or 8% of their mean surface energy. The records give the forms so found, but a film with no such start may have missed as much."], "members": [{"member": "HfO2", "note": "It lies on another cut of the crystal than the one that breaks the fewest bonds, on which it ended higher or left its phase. Its cut leaves part of a rumpled layer on each face, so each of its layers here joins parts of two. Like films may lie on either cut, and a difference between them can be mainly due to that. The bare film that its change counts from lies on another cut of the crystal, so that change includes rearranging the film from one cut to the other. Its cut leaves two unlike faces.", "r²SCAN+rVV10": -2.316, "r²SCAN": -2.262, "PBEsol": -1.997, "LDA": -2.23, "one-shot HSE06": -2.048}, {"member": "ZrO2", "note": "It lies on another cut of the crystal than the one that breaks the fewest bonds, on which it ended higher or left its phase. Its cut leaves part of a rumpled layer on each face, so each of its layers here joins parts of two. Like films may lie on either cut, and a difference between them can be mainly due to that. The bare film that its change counts from lies on another cut of the crystal, so that change includes rearranging the film from one cut to the other. Its cut leaves two unlike faces.", "r²SCAN+rVV10": -2.265, "r²SCAN": -2.214, "PBEsol": -1.961, "LDA": -2.195, "one-shot HSE06": -2.03}, {"member": "Hf0.5Zr0.5O2", "note": "It lies on another cut of the crystal than the one that breaks the fewest bonds, on which it ended higher or left its phase. Its cut leaves part of a rumpled layer on each face, so each of its layers here joins parts of two. Like films may lie on either cut, and a difference between them can be mainly due to that. The bare film that its change counts from lies on another cut of the crystal, so that change includes rearranging the film from one cut to the other. Its cut leaves two unlike faces.", "r²SCAN+rVV10": -2.278, "r²SCAN": -2.226, "PBEsol": -1.967, "LDA": -2.201, "one-shot HSE06": -2.031}], "agreement": {"margin": 0.03, "all methods": {"on_each_member's_sign": {"agree": 3, "disagree": 0}, "on_each_pair's_order": {"agree": 0, "disagree": 0, "too_close_to_tell": 3}}, "r²SCAN against r²SCAN+rVV10": {"on_each_member's_sign": {"agree": 3, "disagree": 0}, "on_each_pair's_order": {"agree": 2, "disagree": 0, "too_close_to_tell": 1}, "mean_difference": 0.0523, "mean_absolute_difference_as_percent_of_the_mean_size": 2.3, "mean_absolute_difference_in_changes_between_members_as_percent_of_their_mean_size": 5.9}, "PBEsol against r²SCAN+rVV10": {"on_each_member's_sign": {"agree": 3, "disagree": 0}, "on_each_pair's_order": {"agree": 1, "disagree": 0, "too_close_to_tell": 2}, "mean_difference": 0.311, "mean_absolute_difference_as_percent_of_the_mean_size": 13.6, "mean_absolute_difference_in_changes_between_members_as_percent_of_their_mean_size": 29.4}, "LDA against r²SCAN+rVV10": {"on_each_member's_sign": {"agree": 3, "disagree": 0}, "on_each_pair's_order": {"agree": 1, "disagree": 0, "too_close_to_tell": 2}, "mean_difference": 0.0777, "mean_absolute_difference_as_percent_of_the_mean_size": 3.4, "mean_absolute_difference_in_changes_between_members_as_percent_of_their_mean_size": 31.4}, "one-shot HSE06 against r²SCAN+rVV10": {"on_each_member's_sign": {"agree": 3, "disagree": 0}, "on_each_pair's_order": {"agree": 0, "disagree": 0, "too_close_to_tell": 3}, "mean_difference": 0.25, "mean_absolute_difference_as_percent_of_the_mean_size": 10.9, "mean_absolute_difference_in_changes_between_members_as_percent_of_their_mean_size": 64.7}}}, {"quantity": "the mean surface stress, in N/m", "methods_and_checks": ["Single points, in VASP unless another code is named, on r²SCAN+rVV10 structures that the learned potential PET-MAD searched, at 0 K with static nuclei. One-shot HSE06 is HSE06's energy and levels on r²SCAN+rVV10's orbitals, without self-consistency. It hasn't been checked against measurements. A search with twice the effort, from another seed, found a lower form, by over 0.02 J/m², in 3 of 34 films with an ending or moved ions that keep their phase. The largest gain was 0.09 J/m², or 8% of their mean surface energy. The records give the forms so found, but a film with no such start may have missed as much."], "members": [{"member": "HfO2", "note": "It lies on another cut of the crystal than the one that breaks the fewest bonds, on which it ended higher or left its phase. Its cut leaves part of a rumpled layer on each face, so each of its layers here joins parts of two. Like films may lie on either cut, and a difference between them can be mainly due to that. The bare film that its change counts from lies on another cut of the crystal, so that change includes rearranging the film from one cut to the other. Its cut leaves two unlike faces.", "r²SCAN+rVV10": -0.6}, {"member": "ZrO2", "note": "It lies on another cut of the crystal than the one that breaks the fewest bonds, on which it ended higher or left its phase. Its cut leaves part of a rumpled layer on each face, so each of its layers here joins parts of two. Like films may lie on either cut, and a difference between them can be mainly due to that. The bare film that its change counts from lies on another cut of the crystal, so that change includes rearranging the film from one cut to the other. Its cut leaves two unlike faces.", "r²SCAN+rVV10": -0.42}, {"member": "Hf0.5Zr0.5O2", "note": "It lies on another cut of the crystal than the one that breaks the fewest bonds, on which it ended higher or left its phase. Its cut leaves part of a rumpled layer on each face, so each of its layers here joins parts of two. Like films may lie on either cut, and a difference between them can be mainly due to that. The bare film that its change counts from lies on another cut of the crystal, so that change includes rearranging the film from one cut to the other. Its cut leaves two unlike faces.", "r²SCAN+rVV10": -0.5}]}, {"quantity": "the polar shift in the film's middle, as a percentage of the crystal's", "methods_and_checks": ["Single points, in VASP unless another code is named, on r²SCAN+rVV10 structures that the learned potential PET-MAD searched, at 0 K with static nuclei. One-shot HSE06 is HSE06's energy and levels on r²SCAN+rVV10's orbitals, without self-consistency. It hasn't been checked against measurements. A search with twice the effort, from another seed, found a lower form, by over 0.02 J/m², in 3 of 34 films with an ending or moved ions that keep their phase. The largest gain was 0.09 J/m², or 8% of their mean surface energy. The records give the forms so found, but a film with no such start may have missed as much."], "members": [{"member": "HfO2", "note": "It lies on another cut of the crystal than the one that breaks the fewest bonds, on which it ended higher or left its phase. Its cut leaves part of a rumpled layer on each face, so each of its layers here joins parts of two. Like films may lie on either cut, and a difference between them can be mainly due to that. The bare film that its change counts from lies on another cut of the crystal, so that change includes rearranging the film from one cut to the other. Its cut leaves two unlike faces.", "r²SCAN+rVV10": 95.0}, {"member": "ZrO2", "note": "It lies on another cut of the crystal than the one that breaks the fewest bonds, on which it ended higher or left its phase. Its cut leaves part of a rumpled layer on each face, so each of its layers here joins parts of two. Like films may lie on either cut, and a difference between them can be mainly due to that. The bare film that its change counts from lies on another cut of the crystal, so that change includes rearranging the film from one cut to the other. Its cut leaves two unlike faces.", "r²SCAN+rVV10": 93.0}, {"member": "Hf0.5Zr0.5O2", "note": "It lies on another cut of the crystal than the one that breaks the fewest bonds, on which it ended higher or left its phase. Its cut leaves part of a rumpled layer on each face, so each of its layers here joins parts of two. Like films may lie on either cut, and a difference between them can be mainly due to that. The bare film that its change counts from lies on another cut of the crystal, so that change includes rearranging the film from one cut to the other. Its cut leaves two unlike faces.", "r²SCAN+rVV10": 93.0}]}]}